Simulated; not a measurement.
{"formula": "VI2Br", "space_group": "C2/m", "property": "effective masses", "method": {"name": "r²SCAN+U+rVV10 without spin–orbit coupling or phonons, as the bare bands' conductivity masses, averaged over each edge's carriers at 300 K", "program": "The DFT code and BoltzTraP2 26.3.1", "known_error": "We have no test on magnets, whose masses depend strongly on the functional and the U."}, "notes": ["The layers lie in the ab plane.", "A carrier's mass is the harmonic mean over directions.", "The distance to the next band is the least at one k-point, among the states within 0.1 eV of the edge.", "A density-of-states mass is that of one band with both spins which would hold as many carriers.", "Spin–orbit coupling on its heavy atoms can change the masses markedly.", "The moments are held in their order, which a real crystal may have lost at 300 K. Another order, even of nearly the same energy, can halve or double a heavy mass.", "These masses can depend strongly on the U, and with the same U two codes differed by a quarter in one of our tests. Real carriers in such a crystal may hop as small polarons, which are left out.", "Coordinates of k are in the reciprocal axes of the conventional cell.", "The remaining notes are on the crystal's structure and ground state.", "In our tests on five chlorides and bromides, the gap in r²SCAN with a U was up to 1.5 eV too narrow.", "r²SCAN+U+rVV10 can choose the wrong magnetic order, or give one to a crystal that really has none."], "caution": "Some of these results are doubtful; see the notes after them.", "structure": {"cell": {"a": 6.986, "b": 11.45, "c": 7.065, "beta": 109.6}, "sites": [["V", "4g", 0, 0.1661, 0], ["I", "8j", 0.2474, 0.1742, 0.7599], ["Br", "4i", 0.2093, 0, 0.2199]], "relaxed_in": "r²SCAN+U+rVV10 (U = 1 eV on V)", "starting_structure": "a calculated one, made by putting other elements into a structure from the Materials Project or the Crystallography Open Database and relaxing it with the learned potential PET-OMat"}, "values": {"electron_mass_mₑ": 2.9, "electron_masses_by_direction_mₑ": {"along b": 1.6, "at 3° from [101]": 3.1, "at 2° from [10−1]": 12}, "electron_mass_within_layers_mₑ": 2.5, "electron_density_of_states_mass_mₑ": 2.0, "effective_density_of_conduction_states_at_300_K_per_cm3": 7.2e+19, "conduction_bottom_at": "zone-boundary point k = (0, 1, 0)", "distance_to_the_next_conduction_band_of_its_spin_eV": 0.12, "distance_to_the_conduction_bottom_of_the_other_spin_eV": 1.29, "hole_mass_mₑ": 0.86, "hole_masses_by_direction_mₑ": {"along [101]": 0.44, "along b": 0.95, "along [10−1]": 6.1}, "hole_mass_within_layers_mₑ": 1.0, "hole_density_of_states_mass_mₑ": 1.1, "effective_density_of_valence_states_at_300_K_per_cm3": 3.1e+19, "valence_top_at": "near k = (0.17, 1, −0.17)", "distance_to_the_next_valence_band_of_its_spin_eV": 0.27, "distance_to_the_valence_top_of_the_other_spin_eV": 0.25}, "ground_state": {"method": "r²SCAN+U+rVV10", "program": "dft", "energy_above_hull_meV_per_atom": 17, "magnetic_order": "ferromagnetic", "kind_of_order_is_decided_in_this_method": false}, "notes_on_the_results": {"notes": ["The valence band comes within 0.02 eV of its top at the zone-boundary point k = (0, 1, 0) too.", "HSE06 puts the conduction bottom at Γ, so the electrons' masses may differ from these.", "HSE06 puts the valence top at zone-boundary point k = (0, 1, 0), so the holes' masses may differ from these.", "The gap of these bands, 0.51 eV, is well under HSE06's, 1.40, but HSE06 can overstate the gaps of such compounds, so either may be the nearer.", "The real crystal may be a metal, without these band edges.", "The remaining notes are on the crystal's structure and ground state.", "The magnetic order is undecided, since the lowest states are too close to rank with confidence.", "The gap depends on the order: in r²SCAN+U+rVV10 and on the same k-points, another state, with opposed spins and no net moment, has a gap that is 0.22 eV wider."]}, "run_times": {"this_property": ["r²SCAN+U+rVV10 single point with band energies, 6 runs (8 atoms, 160 k-points, spin-polarised): from 26 s (bands at 1 k-point) to 57 s (bands at 320 k-points) on 16 vCPUs (Intel Xeon), summing to 4.0 min.", "BoltzTraP2, band interpolation and Boltzmann transport (8 atoms, 6 bands, 577 irreducible k-points): 7 s on 4 vCPUs (AMD EPYC).", "Together these used 64 vCPU-minutes."]}}